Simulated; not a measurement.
{"formula": "(NO2)SbF6", "space_group": "Cmmm", "property": "orbital make-up of the electronic states", "method": {"name": "r²SCAN+rVV10, with Löwdin's projections of the states", "program": "our DFT code", "known_error": "In our tests on 61 crystals, our DFT code and VASP agreed within 0.05 eV on a centre and 1 point on a share nine times in ten, but another choice of orbitals often changes a share by 10 to 60% of itself, and typically moves a centre by 0.1 eV, or by 0.3 for an early metal's d and 0.7 for a metal's p."}, "notes": ["Our DFT code projects the states on free atoms' orbitals, made orthogonal by Löwdin's method, and our own script averages over energy, so counts and shares are approximate.", "A shell's centre is the mean energy of the middle 80% of its filled states, over all its element's atoms, and its marks are the means around their 10% and 90% points. Its count includes its share of the bonds, so a formally empty shell has one too.", "What a shell has below the lowest energy that is counted, as in the 2s bands of N, O and F, is left out, so its count can be short.", "Energies are from the valence-band top, and states are counted down to −12 eV, or −17 for Sb 5s. A shell may have gaps between its marks, so its centre is a mean and needn't be a level. Weight in a distant band can pull a mark far out, and the centre too.", "The shares of the highest filled and the lowest empty state are means over any states that are degenerate with them. Those within 0.3 eV can differ, since a flatter band nearby can outweigh that state.", "The rest of the states lies in shells that aren't named, such as most elements' outer s, or in no orbital, as between the atoms.", "These states are calculated without spin–orbit coupling, which would split Sb 5p.", "The remaining notes are on the crystal's structure and ground state.", "In a crystal of molecules, the gap in r²SCAN+rVV10 was typically 35 to 45% narrower than by G₀W₀ in our tests."], "values": {"filled_shells": {"Sb 5s": {"electrons_per_atom": 0.6, "centre_eV": -6.49, "lower_mark_eV": -6.6, "upper_mark_eV": -6.4}, "Sb 5p": {"electrons_per_atom": 0.8, "centre_eV": -3.4, "lower_mark_eV": -3.7, "upper_mark_eV": -2.1}, "N 2p": {"electrons_per_atom": 2.2, "centre_eV": -9.32, "lower_mark_eV": -9.4, "upper_mark_eV": -9.1}, "O 2p": {"electrons_per_atom": 3.9, "centre_eV": -6.26, "lower_mark_eV": -9.9, "upper_mark_eV": -3.5}, "F 2p": {"electrons_per_atom": 5.6, "centre_eV": -1.29, "lower_mark_eV": -3.7, "upper_mark_eV": -0.2}}, "shares_within_0.3_eV_of_the_valence_band_top_percent": {"F 2p": 99}, "shares_within_0.3_eV_of_the_conduction_band_bottom_percent": {"O 2p": 54, "N 2p": 44, "F 2p": 1, "the rest": 1}, "shares_of_the_highest_filled_state_percent": {"F 2p": 100}, "shares_of_the_lowest_empty_state_percent": {"O 2p": 55, "N 2p": 43, "the rest": 2}}, "structure": {"cell": {"a": 6.795, "b": 6.857, "c": 5.547}, "sites": [["Sb", "2a", 0, 0, 0], ["N", "2c", 0.5, 0, 0.5], ["O", "4j", 0, 0.3375, 0.5], ["F", "4i", 0, 0.2749, 0], ["F", "8o", 0.1938, 0, 0.2462]], "relaxed_in": "r²SCAN+rVV10", "starting_structure": "a calculated one from the Materials Project"}, "ground_state": {"method": "r²SCAN+rVV10", "program": "our DFT code", "energy_above_hull_meV_per_atom": 0, "magnetic_order": "none"}, "run_times": {"this_property": ["Our DFT code, r²SCAN+rVV10 single point with density of states (10 atoms, 5×5×5 k-mesh, 1,440-point k-mesh for the density of states): 12 s on 16 vCPUs (AMD EPYC)."]}}